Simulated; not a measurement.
{"formula": "Be2SnGeAs4", "space_group": "I-4", "property": "lattice thermal conductivity", "of": {"temperature_K": 600}, "method": {"name": "the phonons' Boltzmann equation with three-phonon, four-phonon and isotope scattering, and wave-like tunnelling between branches, on forces from r²SCAN", "program": "The DFT code, phono3py 4.13 and FourPhonon 1.3, with our own scripts for the force constants", "known_error": "In our test of r²SCAN near 300 K on 44 crystals that are bonded in three dimensions, it lay typically 13% above single crystals' measured values and 50% above polycrystals', and one in ten was off by a factor of 2."}, "notes": ["Sn and Ge are ordered here on sites with like surroundings, over which a real sample may mix them at random. The conductivity is the ordered model's. Scattering by disorder is left out, so the disordered alloy's may be several times lower, above all where it mixes unlike masses.", "The conductivity is a mean over directions, for the perfect lattice as it is at 0 K, whether or not that survives to this temperature.", "The force constants were fitted to the forces in 178 randomly displaced supercells, with Born charges found by perturbation theory with r²SCAN.", "The strongest bonds set the cubic forces' share, which says little of a loosely held atom.", "The carriers' medians are weighted by the heat that each mode carries, and that of the free path needn't be the product of the other two. These medians follow whichever modes still carry the heat, so more scattering can raise them.", "Branches are counted from the lowest at each wavevector.", "The phonons' mesh has 1,210 wavevectors, and a listed mode's share of the heat is that of all its equivalent wavevectors together. The modes nearest Γ also stand for the longer waves that the mesh misses, so their shares, and those of the lowest frequencies, depend on the mesh.", "Tunnelling between branches is in the conductivity, and is left out of the shares of the heat and of the medians.", "The grains' walls are taken to scatter every phonon. The values by axis within one grain have the bulk crystal's tunnelling.", "Wavevectors q are in the reciprocal axes of the conventional cell.", "The values leave out spin–orbit coupling.", "The remaining notes are on the crystal's structure and ground state.", "With spin–orbit coupling a gap in r²SCAN is usually too narrow, so it needn't be nearer the real one than the gap without."], "structure": {"cell": {"a": 5.509, "c": 11.079}, "sites": [["Be", "2a", 0, 0, 0], ["Be", "2c", 0, 0.5, 0.25], ["Sn", "2b", 0, 0, 0.5], ["Ge", "2d", 0, 0.5, 0.75], ["As", "8g", 0.21, 0.2363, 0.1298]], "relaxed_in": "r²SCAN", "starting_structure": "a calculated one from the Open Quantum Materials Database"}, "values": {"conductivity_W_per_m_K": 13, "conductivity_by_axis_W_per_m_K": {"a": 14, "b": 14, "c": 12}, "isotopically_pure_conductivity_W_per_m_K": 14, "conductivity_in_100_nm_grains_W_per_m_K": 6.0, "conductivity_by_axis_within_one_100_nm_grain_W_per_m_K": {"a": 6.4, "b": 6.4, "c": 5.2}, "frequency_below_which_heat_is_carried_in_100_nm_grains_cm-1": {"50%": 71, "90%": 158}, "percent_of_heat_by_the_lowest_three_branches_in_100_nm_grains": 61, "lattice_thermal_diffusivity_mm2_per_s": 7.1, "isochoric_heat_capacity_MJ_per_m3_K": 1.89, "heat_carriers": {"median_free_path_nm": 120, "median_speed_km_per_s": 2.6, "median_lifetime_ps": 41, "percent_of_heat_capacity_that_carries_half_the_heat": 0.86}, "frequency_below_which_heat_is_carried_cm-1": {"50%": 53, "90%": 126}, "percent_of_heat_by_frequency_cm-1": {"0 to 20": 6, "20 to 40": 29, "40 to 60": 26, "60 to 80": 17, "80 to 100": 7, "100 to 120": 4, "120 to 140": 3, "140 to 160": 3, "over 160": 5}, "percent_of_heat_by_branch": {"1": 34, "2": 21, "3": 25, "4": 3, "5": 3, "6": 2, "7 to 24": 11}, "modes_that_carry_the_most_heat": [{"branch": 3, "at": "q = (1/11, 0, 0)", "equivalent_wavevectors": 4, "frequency_cm-1": 27, "speed_km_per_s": 4.8, "lifetime_ps": 270, "percent_of_heat": 6.8}, {"branch": 1, "at": "q = (1/11, 0, 1/5)", "equivalent_wavevectors": 8, "frequency_cm-1": 22, "speed_km_per_s": 2.6, "lifetime_ps": 470, "percent_of_heat": 6.2}, {"branch": 1, "at": "q = (1/11, 1/11, 0)", "equivalent_wavevectors": 4, "frequency_cm-1": 20, "speed_km_per_s": 2.6, "lifetime_ps": 620, "percent_of_heat": 3.9}, {"branch": 2, "at": "q = (1/11, 0, 0)", "equivalent_wavevectors": 4, "frequency_cm-1": 19, "speed_km_per_s": 3.4, "lifetime_ps": 260, "percent_of_heat": 3.2}, {"branch": 3, "at": "q = (0, 0, 1/5)", "equivalent_wavevectors": 2, "frequency_cm-1": 29, "speed_km_per_s": 4.8, "lifetime_ps": 210, "percent_of_heat": 3.0}, {"branch": 1, "at": "q = (1/11, 0, 0)", "equivalent_wavevectors": 4, "frequency_cm-1": 19, "speed_km_per_s": 3.3, "lifetime_ps": 210, "percent_of_heat": 2.6}, {"branch": 3, "at": "q = (1/11, 1/11, 0)", "equivalent_wavevectors": 4, "frequency_cm-1": 41, "speed_km_per_s": 5.0, "lifetime_ps": 81, "percent_of_heat": 1.9}, {"branch": 3, "at": "q = (1/11, 1/11, 1/5)", "equivalent_wavevectors": 8, "frequency_cm-1": 53, "speed_km_per_s": 5.1, "lifetime_ps": 41, "percent_of_heat": 1.9}], "heat_capacity_weighted_anharmonic_linewidth_percent_of_frequency": 0.95, "cubic_forces_at_classical_thermal_displacements_percent_of_harmonic": 22, "four_phonon_percent_of_heat_carrying_phonons_scattering": 12, "tunnelling_percent_of_conductivity": 1}, "ground_state": {"method": "r²SCAN", "program": "dft", "energy_above_hull_meV_per_atom": 11, "magnetic_order": "none"}, "notes_on_the_results": {"notes": ["The conductivity would be 16% higher without four-phonon scattering, and 1% lower in the relaxation-time approximation.", "Our own correction for the longest sound waves, which phono3py's mesh samples poorly, gives 13% of the conductivity.", "By the fitted force constants, the lowest optical mode at Γ is 92 cm⁻¹, moving the atoms mostly perpendicular to c, with 49% of its kinetic energy on As, 31% on Sn and 18% on Ge; and the lowest mode of the waves that double the cell, at q = (1/2, 1/2, 0), is 66 cm⁻¹, with 46% of its kinetic energy on Sn and 46% on As.", "A separate calculation of its harmonic spectrum, by frozen waves, found no imaginary mode at its own wavevectors.", "The remaining notes are on the crystal's structure and ground state.", "At its size, the gap in r²SCAN is typically 20 to 40% too narrow, by our tests, and can be under half the real one."]}, "run_times": {"this_property": ["Drawing of randomly displaced supercells: 2 s on 4 vCPUs (AMD EPYC).", "r²SCAN single point, 72 runs: from 8 s to 26 s (both of those: 40 atoms, 9 k-points) on 16 vCPUs, summing to 14 min.", "r²SCAN single point, 110 runs: from 12 s (24 atoms, 12 k-points) to 35 s (40 atoms, 2×2×2 k-mesh) on 4 vCPUs (AMD EPYC), summing to 43 min.", "r²SCAN DFPT permittivity and Born charges with their ground state (8 atoms, 128 k-points, 432-point k-mesh for the density and further k-points of its own for the field's response): 51 s on 16 vCPUs (AMD EPYC).", "phono3py and FourPhonon, phonon Boltzmann transport with three-phonon scattering and randomly sampled four-phonon processes, after a fit of force constants to given forces (8 atoms, 1,210 three-phonon q-points): 6.5 min on 16 vCPUs (AMD EPYC).", "Together these used 8.7 vCPU-hours."]}}